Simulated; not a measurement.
{"formula": "K3Sr(BO3)2", "space_group": "P-3m1", "property": "orbital make-up of the electronic states", "method": {"name": "r²SCAN, with Löwdin's projections of the states", "program": "our DFT code", "known_error": "In our tests on 61 crystals, our DFT code and VASP agreed within 0.05 eV on a centre and 1 point on a share nine times in ten, but another choice of orbitals often changes a share by 10 to 60% of itself, and typically moves a centre by 0.1 eV, or by 0.3 for an early metal's d and 0.7 for a metal's p."}, "notes": ["Our DFT code projects the states on free atoms' orbitals, made orthogonal by Löwdin's method, and our own script averages over energy, so counts and shares are approximate.", "A shell's centre is the mean energy of the middle 80% of its filled states, over all its element's atoms, and its marks are the means around their 10% and 90% points. Its count includes its share of the bonds, so a formally empty shell has one too.", "What a shell has below the lowest energy that is counted, as in the 2s bands of N, O and F, is left out, so its count can be short.", "Energies are from the Fermi level, and states are counted down to −12 eV, or −17 for K 3p. A shell may have gaps between its marks, so its centre is a mean and needn't be a level. Weight in a distant band can pull a mark far out, and the centre too.", "Densities of states are of both spins, and are converged to about 5%, except beside narrow peaks and in dips. Those at the Fermi level are averaged over about 0.1 eV, so beside a steep edge they take in its tail.", "The empty d shell of K isn't projected on, though those of Ca, Sr and Ba are. So the other atoms' figures take in part of that weight, and can read up to about a fifth higher than they would beside one of those three.", "The rest of the states lies in shells that aren't named, such as most elements' outer s, or in no orbital, as between the atoms. Most metals' empty p shells aren't projected on, so their neighbours' counts and shares take in part of that weight.", "The empty d shell of Sr is projected on for the shares, and not for the counts.", "The d shell of Sr is wide enough to take in part of the neighbours' states, so its weight at the Fermi level can be too high.", "The remaining notes are on the crystal's structure and ground state.", "r²SCAN can give a metal moments that are too large, or that the real one lacks, and can choose the wrong order."], "caution": "The crystal's structure or ground state is in some doubt; see the notes after the results.", "structure": {"cell": {"a": 5.72, "c": 6.889}, "sites": [["K", "1a", 0, 0, 0], ["K", "2d", "1/3", "2/3", 0.2455], ["Sr", "1b", 0, 0, 0.5], ["B", "2d", "1/3", "2/3", 0.7271], ["O", "6i", 0.1949, 0.8051, 0.727]], "relaxed_in": "r²SCAN", "starting_structure": "a calculated one from the Alexandria database"}, "values": {"filled_shells": {"K 3p": {"electrons_per_atom": 6.0, "centre_eV": -12.51, "lower_mark_eV": -12.8, "upper_mark_eV": -12.1}, "B 2p": {"electrons_per_atom": 1.0, "centre_eV": -3.97, "lower_mark_eV": -4.4, "upper_mark_eV": -3.6}, "O 2p": {"electrons_per_atom": 5.0, "centre_eV": -2.43, "lower_mark_eV": -4.9, "upper_mark_eV": -0.9}}, "states_at_the_fermi_level_per_eV_per_atom": 0.41, "mean_states_per_eV_per_atom_in_ranges_from_the_fermi_level": {"−1.5 to 0 eV": 0.72, "−0.3 to 0 eV": 0.28, "0 to 0.3 eV": 0.26, "0 to 1.5 eV": 0.056}, "shares_at_the_fermi_level_percent": {"O 2p": 96, "Sr 4d": 2, "the rest": 2}, "states_at_the_fermi_level_per_eV_per_atom_of_its_element": {"Sr 4d": 0.094, "B 2p": 0.002, "O 2p": 0.79}}, "ground_state": {"method": "r²SCAN", "program": "our DFT code", "energy_above_hull_meV_per_atom": 37, "magnetic_order": "ferromagnetic", "kind_of_order_is_decided_in_this_method": false}, "notes_on_the_results": {"notes": ["Within 1.5 eV of the Fermi level the density of states, per eV and atom and averaged over about 0.1 eV, is highest (1.85) at −1.35 eV. It stays above half of that from −1.73 to −0.98 eV, which reaches beyond those 1.5 eV. Within 1.5 eV of the Fermi level it is lowest (0.000) at the upper end of that range.", "The remaining notes are on the crystal's structure and ground state.", "The magnetic order is undecided, since a rougher run with opposed spins, which are slight within the atomic spheres, ended near or below parallel spins and wasn't followed up.", "The ground state's Fermi level lies about 0.4 eV below a gap of about 3.4 eV, with 1 hole between them for every 12 atoms. The crystal's carriers and moments are those of holes in its anions' p bands. A functional without exact exchange spreads such holes too far, and so can a hybrid on the same symmetric structure. A real crystal would probably trap them, on single anions or in bonds between two, and not be a magnetic metal."]}, "run_times": {"this_property": ["Our DFT code, r²SCAN single point with density of states, 2 runs (12 atoms, 245 k-points, 1,690-point k-mesh for the density of states, spin-polarised): 67 to 74 s each on 16 vCPUs (Intel Xeon).", "Of these, the runs added for the analysis of the shells (methods run: r²SCAN) used 18 vCPU-minutes.", "Of these, the runs added for the analysis of the Fermi level (methods run: r²SCAN) used 20 vCPU-minutes.", "A calculation may also rest on runs that weren't added for it."]}}